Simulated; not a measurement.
{"formula": "La3Te4", "space_group": "I-43d", "property": "sound speeds, the Debye temperature, and rough estimates of the thermal conductivity", "method": {"name": "Christoffel's equation for sound, starting from the crystal as relaxed in PBE", "program": "dft", "run_in": "PBE", "by_quantity": ["Debye temperature, longitudinal speed of sound, transverse speed of sound: PBE, from the elastic constants"], "in_general": "The elastic constants, from strained cells in the ground state's own method, give the speeds and the Debye temperature. Cahill's model gives the conductivity of a glass, and Slack's formula a rough one for the crystal, with no scattering calculated and the anharmonicity guessed from Poisson's ratio. In our test on 51 measured crystals, with r²SCAN's elastic constants, Slack's was typically off by a factor of 2.6, either way. The ground state's own program gives the stresses. Our own scripts fit the elastic constants to them, and apply the published formulas."}, "caution": "Some of these results are doubtful; see the notes after them.", "values": {"longitudinal_sound_speed_of_a_polycrystal_in_km/s": 3.49, "shear_sound_speed_of_a_polycrystal_in_km/s": 1.85, "Debye_mean_of_the_sound_speeds_in_km/s": 2.06, "highest_sound_speed_in_any_direction_in_km/s": 3.62, "lowest_sound_speed_in_any_direction_in_km/s": 1.74, "acoustic_impedance_of_a_polycrystal_in_MRayl": 23.6, "Debye_temperature_from_the_elastic_constants_in_K": 192, "least_lattice_thermal_conductivity_at_300_K_by_Cahill's_model_in_W/(m_K)": 0.38, "lattice_thermal_conductivity_at_300_K_by_Slack's_formula_in_W/(m_K)": null}, "structure": {"cell": {"a": 9.69}, "sites": [["La", "12a", 0.375, 0, 0.25], ["Te", "16c", 0.0761, 0.0761, 0.0761]], "relaxed_in": "PBE", "starting_structure": "a measured one from the Crystallography Open Database"}, "notes_on_the_results": {"notes": ["Sound, from the elastic constants by the DFT code's PBE: in a polycrystal 3.49 km/s lengthwise and 1.85 in shear, from a bulk modulus of 51.8 GPa, a shear modulus of 23.1 GPa and a density of 6.77 g/cm³. Its acoustic impedance is 23.6 MRayl.", "The three waves' speeds in km/s are 3.62, 1.74 and 1.74 along a. Over all directions they range from 1.74 to 3.62.", "Debye temperature: 192 K, from a mean speed of 2.06 km/s, which is over the single crystal's directions and weights the slowest waves most.", "Cahill's model gives 0.38 W/(m K) at 300 K for the conductivity that its lattice would have as a glass, which is roughly the least that it could have.", "In PBE it is a metal, whose electrons carry and scatter heat, so Slack's estimate is left out.", "A strain moves atoms by up to 0.06 Å, so a constant may depend on the strain's size."]}, "run_times": {"this_calculation": ["PBE relaxation in a fixed cell for the elastic constants, 3 runs (14 atoms, 8×8×8 k-mesh): from 9 s (1 step) to 6.2 min (6 steps) on 16 vCPUs, summing to 10 min.", "PBE single point for the elastic constants (14 atoms, 8×8×8 k-mesh): 37 s on 4 vCPUs (Intel Xeon).", "Together these used 2.8 vCPU-hours."]}}